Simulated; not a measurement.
{"formula": "TiTa2C2", "space_group": "C2/c", "property": "optical response and colour of a metal", "method": {"name": "r²SCAN", "program": "dft", "known_error": "In our tests on 21 metals, its reflectance near 633 nm missed the measured one by 4 percentage points in the median, but by 19 to 28 in copper, TiN and AuAl₂, and in an earlier test by 38 in VN."}, "notes": ["The spectrum is that of independent particles, without local fields or spin–orbit coupling. The free electrons' damping isn't calculated, but taken as 0.1 eV. The transitions between bands are smeared by 0.1 eV, and their lifetimes, which would smooth peaks and dips, are left out.", "A reflectance is a flat surface's at normal incidence, and the colour is that of its mirror reflection in daylight. They and ε are means over polarisations. The film is free-standing and has that mean ε, and the sunlight is AM1.5G. The sphere is far smaller than the wavelength, and a value for a range is a mean over photon energy.", "The lowest plasmon is taken as the first energy at which ε₁ rises through zero with an ε₂ under 2, or under 5 if that zero is sharp. The strongest peak of energy loss can lie far higher. Over 8 eV ε₁ often grazes zero, so the plasmon can be many eV wide, and another zero could have counted. Its energy hasn't been tested against measurement."], "caution": "The crystal's structure or ground state is in some doubt; see the notes after the results.", "values": {"unscreened_plasma_energy_of_free_electrons_eV": 3.77, "least_unscreened_plasma_energy_over_polarisations_eV": 2.95, "polarisation_of_plasmon_and_onset": "in the direction in which the crystal conducts best", "lowest_plasmon_eV": 22.97, "interband_onset_eV": null, "reflectance_percent": {"450 nm": 45, "550 nm": 51, "633 nm": 50, "650 nm": 50}, "permittivity_at_633_nm": {"ε1": 4.3, "ε2": 20}, "interband_ε2": {"0.5 eV": 52, "0.75 eV": 28, "1 eV": 22, "1.25 eV": 22, "1.5 eV": 22, "2 eV": 20, "3 eV": 12, "5 eV": 11}, "colour_CIELAB": {"L*": 77, "a*": -3, "b*": 6, "C*": 7}, "sunlight_absorbed_by_an_opaque_piece_percent": 46, "daylight_through_a_10_nm_film_percent": 24, "width_of_hyperbolic_range_eV": 0.0, "absorption_of_a_small_sphere_in_water_um2_per_um3": {"400 to 700 nm": 15, "700 to 1350 nm": 5.6}, "mean_interband_ε2_from_800_to_2500_nm": 26}, "structure": {"cell": {"a": 5.364, "b": 9.334, "c": 5.376, "beta": 109.68}, "sites": [["Ti", "4e", 0, 0.0713, 0.25], ["Ta", "4e", 0, 0.4284, 0.25], ["Ta", "4e", 0, 0.7524, 0.25], ["C", "8f", 0.2478, 0.0827, 0.0014]], "relaxed_in": "r²SCAN", "starting_structure": "a calculated one from the Alexandria database"}, "ground_state": {"method": "r²SCAN", "program": "dft", "energy_above_hull_meV_per_atom": 121, "magnetic_order": "none"}, "notes_on_the_results": {"notes": ["The free electrons' plasma energy is 3.77 eV (5.0 at 54° from a, 3.0 at 34° from c and 2.9 along b). The plasmon is given for light polarised in the direction in which the crystal conducts best. That polarisation's ε₁ first rises through zero at 1.67 eV, but with an ε₂ of 15 that is too damped to count as a plasmon. The lowest zero that is sharp, or has little loss, is the plasmon at 22.97 eV.", "For light polarised in the direction in which the crystal conducts best, the ε₂ of the transitions between bands is already over 1 at 0.3 eV, the lowest energy that is looked at, so no onset is given. A clear window, in which it stays under 1 just above the plasmon, is looked for only where the plasmon lies under 5 eV.", "At 633 nm, depending on the polarisation, the reflectance runs from 46 to 53%, a contrast of 7 points.", "The absorption of a small sphere of it in water has no strong, clear peak between 0.5 and 5 eV, but rises to 44 μm² per μm³ by 5 eV. The sphere's plasmon needs ε₁ near −3.5 and a small ε₂.", "From 0.75 eV to 1.67 eV, ε₁ is negative for one polarisation and positive for another, and that is the widest of several such stretches. But to count as hyperbolic it has to be larger in size than ε₂ in both, and no such range is 0.05 eV wide. Within that stretch it comes nearest at 1.08 eV, where ε is −16 + 19i at 54° from c and 14 + 19i at 35° from a.", "The remaining notes are on the crystal's structure and ground state.", "The crystal lies 121 meV per atom above another structure of this formula, one from our own calculations in space group R-3m."]}, "run_times": {"this_property": ["r²SCAN single point with independent-particle optics (10 atoms, 8×8×8 k-mesh, 71 empty bands): 16 min on 16 vCPUs (AMD EPYC)."]}}